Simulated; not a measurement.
{"formula": "K2TlCuBr4", "space_group": "Cmcm", "property": "Bader charges", "method": {"name": "r²SCAN+rVV10, with Bader's analysis of the density", "program": "our DFT code", "known_error": "In our tests on over 100 crystals, our DFT code's and VASP's mean charges of an element differed by 0.01 e in the median, and by about 0.3 e at most, in perchlorates, where our DFT code's match a calculation with all the electrons."}, "notes": ["Sites are numbered by element in the order of the structure's list, and are given only where an element's atoms differ by 0.05 e or more.", "A Bader charge is not an oxidation state: in a salt it's usually smaller, and in an alloy it also counts how the atoms share the space.", "Our own script averages the atoms' charges, and gives any maximum of the density on a bond between two like atoms of a non-metal or metalloid to those atoms.", "The values leave out spin–orbit coupling.", "The remaining notes are on the crystal's structure and ground state.", "r²SCAN binds monovalent Cu in halides too weakly against divalent Cu and the metal, by 0.3 to 0.5 eV for each Cu atom in our tests against measurement. So it makes the real CuCl, CuBr and CuI unstable, and halides with less Cu too stable.", "r²SCAN+rVV10 puts Cu's and Ag's filled d levels too high, so such a compound's gap is typically 1 to 2 eV too narrow, and can close.", "With spin–orbit coupling a gap in r²SCAN+rVV10 is usually too narrow, so it needn't be nearer the real one than the gap without."], "values": {"mean_charges_e": {"K": 0.82, "Tl": 0.72, "Cu": 0.51, "Br": -0.72}, "charges_of_unlike_sites_e": {"Br1": -0.82, "Br2": -0.66, "Br3": -0.7}, "mean_basin_volumes_Å3": {"K": 20.7, "Tl": 34.0, "Cu": 16.3, "Br": 40.4}}, "structure": {"cell": {"a": 4.339, "b": 14.549, "c": 16.06}, "sites": [["K", "8f", 0, 0.3617, 0.0572], ["Tl", "4c", 0, 0.1012, 0.25], ["Cu", "4c", 0, 0.8247, 0.25], ["Br", "4a", 0, 0, 0], ["Br", "4c", 0, 0.4136, 0.25], ["Br", "8f", 0, 0.2825, 0.6316]], "relaxed_in": "r²SCAN+rVV10", "starting_structure": "a calculated one from the Alexandria database"}, "ground_state": {"method": "r²SCAN+rVV10", "program": "our DFT code", "energy_above_hull_meV_per_atom": 52, "magnetic_order": "none"}, "run_times": {"this_property": ["Our DFT code, r²SCAN+rVV10 single point with Bader charges (16 atoms, 80 k-points): 12 s on 16 vCPUs (Intel Xeon)."]}}